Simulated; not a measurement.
{"formula": "Ca3PdBi3", "space_group": "C2/m", "property": "band gap", "method": {"name": "HSE06, without phonons or spin–orbit coupling, but for the values that name the coupling", "program": "dft", "known_error": "In our tests HSE06 closed several narrow gaps, of up to 0.3 eV, and an optical one of 0.75 eV. A zero can also be false where the real crystal has a lower symmetry."}, "values": {"band_gap_eV": 0.0, "band_gap_with_spin_orbit_eV": 0.0}, "structure": {"cell": {"a": 11.872, "b": 4.543, "c": 15.258, "beta": 104.34}, "sites": [["Ca", "4i", 0.0478, 0, 0.3934], ["Ca", "4i", 0.0682, 0, 0.9127], ["Ca", "4i", 0.2484, 0, 0.2315], ["Pd", "4i", 0.2719, 0, 0.6131], ["Bi", "4i", 0.3404, 0, 0.9254], ["Bi", "4i", 0.3554, 0, 0.4467], ["Bi", "4i", 0.4647, 0, 0.7598]], "relaxed_in": "r²SCAN+rVV10", "starting_structure": "a calculated one from the Alexandria database"}, "ground_state": {"method": "r²SCAN+rVV10", "program": "dft", "energy_above_hull_meV_per_atom": 63, "band_gap_eV": 0.0, "band_gap_with_spin_orbit_eV": 0.0, "magnetic_order": "none"}, "notes_on_the_results": {"notes": ["When HSE06 is made self-consistent with spin–orbit coupling, there is still no gap."]}, "run_times": {"this_property": ["HSE06 single point with band energies (14 atoms, 54 k-points, bands at 14 k-points): 43 s on 32 vCPUs (Intel Xeon).", "r²SCAN+SOC single point with band energies (14 atoms, 80 k-points, with a search for the band edges over many further k-points): 2.0 min on 16 vCPUs (Intel Xeon).", "HSE06+SOC single point with band energies (14 atoms, 54 k-points, bands at 4 k-points): 12 min on 16 vCPUs (Intel Xeon).", "r²SCAN single point (14 atoms, 30 k-points): 14 s on 4 vCPUs (Intel Xeon).", "r²SCAN single point (14 atoms, 288 k-points): 15 s on 16 vCPUs (AMD EPYC).", "r²SCAN single point with band energies (14 atoms, 120 k-points, bands at 168 k-points): 23 s on 16 vCPUs (AMD EPYC).", "Together these used 4.2 vCPU-hours."]}}